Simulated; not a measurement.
{"formula": "Hf2Co12B7", "space_group": "P-6", "property": "orbital make-up of the electronic states", "method": {"name": "r²SCAN, with Löwdin's projections of the states", "program": "our DFT code", "known_error": "In our tests on 61 crystals, our DFT code and VASP agreed within 0.05 eV on a centre and 1 point on a share nine times in ten, but another choice of orbitals often changes a share by 10 to 60% of itself, and typically moves a centre by 0.1 eV, or by 0.3 for an early metal's d and 0.7 for a metal's p."}, "notes": ["Our DFT code projects the states on free atoms' orbitals, made orthogonal by Löwdin's method, and our own script averages over energy, so counts and shares are approximate.", "A shell's centre is the mean energy of the middle 80% of its filled states, over all its element's atoms, and its marks are the means around their 10% and 90% points. Its count includes its share of the bonds, so a formally empty shell has one too.", "Energies are from the Fermi level, and states are counted down to −12 eV, or −17 for Hf 5d and B 2p. A shell may have gaps between its marks, so its centre is a mean and needn't be a level. Weight in a distant band can pull a mark far out, and the centre too.", "Densities of states are of both spins, and are converged to about 5%, except beside narrow peaks and in dips. Those at the Fermi level are averaged over about 0.1 eV, so beside a steep edge they take in its tail.", "The rest of the states lies in shells that aren't named, such as most elements' outer s, or in no orbital, as between the atoms. Most metals' empty p shells aren't projected on, so their neighbours' counts and shares take in part of that weight.", "These states are calculated without spin–orbit coupling, which would split Hf 5d.", "The remaining notes are on the crystal's structure and ground state.", "r²SCAN puts the magnetic metals Cr, Fe and Co too low in energy beside many of their compounds, so one that has been made can seem unstable, most of all where that element is among its competing phases.", "r²SCAN can give a metal moments that are too large, or that the real one lacks, and can choose the wrong order."], "caution": "The crystal's structure or ground state is in some doubt; see the notes after the results.", "values": {"filled_shells": {"Hf 5d": {"electrons_per_atom": 3.0, "centre_eV": -3.46, "lower_mark_eV": -7.9, "upper_mark_eV": -0.7}, "Co 3d": {"electrons_per_atom": 7.8, "centre_eV": -2.16, "lower_mark_eV": -4.7, "upper_mark_eV": -0.5}, "B 2p": {"electrons_per_atom": 2.7, "centre_eV": -4.21, "lower_mark_eV": -6.6, "upper_mark_eV": -1.6}}, "states_at_the_fermi_level_per_eV_per_atom": 0.44, "mean_states_per_eV_per_atom_in_ranges_from_the_fermi_level": {"−1.5 to 0 eV": 1.3, "−0.3 to 0 eV": 0.77, "0 to 0.3 eV": 0.42, "0 to 1.5 eV": 0.55}, "shares_at_the_fermi_level_percent": {"Co 3d": 79, "B 2p": 9, "Hf 5d": 6, "the rest": 6}, "states_at_the_fermi_level_per_eV_per_atom_of_its_element": {"Hf 5d": 0.26, "Co 3d": 0.6, "B 2p": 0.12}}, "structure": {"cell": {"a": 8.246, "c": 3.336}, "sites": [["Hf", "1a", 0, 0, 0], ["Hf", "1d", "1/3", "2/3", 0.5], ["Co", "3j", 0.0935, 0.3915, 0], ["Co", "3j", 0.3911, 0.2182, 0], ["Co", "3k", 0.0574, 0.7711, 0.5], ["Co", "3k", 0.5458, 0.1183, 0.5], ["B", "1e", "2/3", "1/3", 0], ["B", "3j", 0.0816, 0.6316, 0], ["B", "3k", 0.2674, 0.0504, 0.5]], "relaxed_in": "r²SCAN", "starting_structure": "a calculated one from the Alexandria database"}, "ground_state": {"method": "r²SCAN", "program": "our DFT code", "energy_above_hull_meV_per_atom": 84, "magnetic_order": "antiferromagnetic", "kind_of_order_is_decided_in_this_method": false}, "notes_on_the_results": {"notes": ["Within 1.5 eV of the Fermi level the density of states, per eV and atom and averaged over about 0.1 eV, is highest (1.71) at −1.10 eV. Within 1.5 eV of the Fermi level it is lowest (0.23) at the upper end of that range.", "The remaining notes are on the crystal's structure and ground state.", "The magnetic order is undecided, since the lowest states are too close to rank with confidence."]}, "run_times": {"this_property": ["Our DFT code, r²SCAN single point with density of states (42 atoms, 165 k-points, 800-point k-mesh for the density of states, spin-polarised): 43 min on 16 vCPUs (Intel Xeon)."]}}